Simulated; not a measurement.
{"formula": "NaHg2O2I", "space_group": "P6_222", "property": "Raman spectrum", "method": {"name": "harmonic modes at Γ, from force constants, Born charges and Raman tensors by perturbation theory in r²SCAN, with Placzek's formula for a powder's areas at 532 nm and 300 K, off resonance", "program": "The DFT code, with our own scripts for the modes, their symmetries and their areas", "known_error": "In our tests on 40 insulators, half of 110 measured Raman lines were met within 1.4%, and nine in ten within 7%; the line of largest area was the one that is measured strongest in 8 of 10 crystals (whose spectra we took from memory), and no efficiency was set against a measured one."}, "notes": ["Strongest means of largest area. Widths aren't calculated, and a narrow line may stand taller.", "Only a few kinds of bond are examined in naming a mode's motion, so it may also stretch others.", "Stability away from Γ wasn't calculated.", "The values leave out spin–orbit coupling.", "The remaining notes are on the crystal's structure and ground state.", "The gap in r²SCAN is typically 20 to 30% too narrow, by our tests.", "With spin–orbit coupling a gap in r²SCAN is usually too narrow, so it needn't be nearer the real one than the gap without."], "caution": "Some of these results are doubtful; see the notes after them.", "structure": {"cell": {"a": 6.692, "c": 10.117}, "sites": [["Na", "3a", 0, 0, 0], ["Hg", "6f", 0.5, 0, 0.167], ["O", "6j", 0.1497, 0.2994, 0.5], ["I", "3d", 0.5, 0, 0.5]], "relaxed_in": "r²SCAN", "starting_structure": "a measured one from the Crystallography Open Database"}, "values": {"lines_allowed_by_symmetry": 19, "strongest_line_cm-1": 438, "strongest_line_percent_of_area": 88, "strongest_line_efficiency_1e-9_per_cm_per_sr": 1400, "total_efficiency_1e-9_per_cm_per_sr": 1500, "lines": [{"frequency_cm-1": 22, "symmetry": "E1", "area_percent_of_strongest": null, "kinetic_energy_and_motion": "Hg 71%, I 23%"}, {"frequency_cm-1": 43, "symmetry": "E2", "area_percent_of_strongest": null, "kinetic_energy_and_motion": "Hg 77%, I 20%"}, {"frequency_cm-1": 62, "symmetry": "E2", "area_percent_of_strongest": "<1", "kinetic_energy_and_motion": "Hg 84%, I 15%"}, {"frequency_cm-1": 62, "symmetry": "E1", "area_percent_of_strongest": "<1", "kinetic_energy_and_motion": "I 56%, Hg 33%"}, {"frequency_cm-1": 69, "symmetry": "A1", "area_percent_of_strongest": 10, "kinetic_energy_and_motion": "Hg 100%"}, {"frequency_cm-1": 70, "symmetry": "E1", "area_percent_of_strongest": "<1", "kinetic_energy_and_motion": "Hg 74%, I 22%"}, {"frequency_cm-1": 72, "symmetry": "E2", "area_percent_of_strongest": "<1", "kinetic_energy_and_motion": "I 65%, Hg 35%"}, {"frequency_cm-1": 85, "symmetry": "E1", "area_percent_of_strongest": "<1", "kinetic_energy_and_motion": "I 76%, Hg 22%"}, {"frequency_cm-1": 119, "symmetry": "E1", "area_percent_of_strongest": 1, "kinetic_energy_and_motion": "Na 76%, Hg 16%"}, {"frequency_cm-1": 129, "symmetry": "E1", "area_percent_of_strongest": "<1", "kinetic_energy_and_motion": "Hg 65%, Na 28%"}, {"frequency_cm-1": 174, "symmetry": "E1", "area_percent_of_strongest": "<1", "kinetic_energy_and_motion": "O 43%, Na 37%, Hg 20%"}, {"frequency_cm-1": 186, "symmetry": "E1", "area_percent_of_strongest": "<1", "kinetic_energy_and_motion": "O 49%, Na 42%"}, {"frequency_cm-1": 194, "symmetry": "E2", "area_percent_of_strongest": "<1", "kinetic_energy_and_motion": "Na 87%"}, {"frequency_cm-1": 282, "symmetry": "E2", "area_percent_of_strongest": "<1", "kinetic_energy_and_motion": "O 85%"}, {"frequency_cm-1": 428, "symmetry": "E2", "area_percent_of_strongest": "<1", "kinetic_energy_and_motion": "O 100%; stretches Hg–O"}, {"frequency_cm-1": 438, "symmetry": "A1", "area_percent_of_strongest": 100, "kinetic_energy_and_motion": "O 100%; stretches Hg–O"}, {"frequency_cm-1": 511, "symmetry": "E1", "area_percent_of_strongest": "<1", "kinetic_energy_and_motion": "O 87%; stretches Hg–O"}, {"frequency_cm-1": 544, "symmetry": "E2", "area_percent_of_strongest": "<1", "kinetic_energy_and_motion": "O 100%; stretches Hg–O"}, {"frequency_cm-1": 593, "symmetry": "E1", "area_percent_of_strongest": "<1", "kinetic_energy_and_motion": "O 91%; stretches Hg–O"}], "optical_modes_by_where_symmetry_allows_them": {"Raman": "2A1 + 7E2", "infrared": "4A2", "Raman and infrared": "10E1", "neither Raman nor infrared": "6B1 + 5B2"}, "mean_electronic_permittivity": 4.85}, "ground_state": {"method": "r²SCAN", "program": "dft", "energy_above_hull_meV_per_atom": 0, "magnetic_order": "none"}, "notes_on_the_results": {"notes": ["Its lines under 50 cm⁻¹ aren't counted among the strongest, in the shares or in the efficiencies. They lie close to the laser's own line, and their areas go nearly as the inverse square of an unsure frequency. As calculated, and in percent of the strongest line above 50 cm⁻¹, those areas are under 1 at 22 and under 1 at 43 cm⁻¹.", "In the vibration at 438 cm⁻¹, with the largest move of an atom taken as 0.1 Å, the first-order changes of length include +0.06 Å for Hg–O (2.04 Å long) and −0.07 Å for Na–O (2.42 Å long).", "With a least direct gap of only 2.09 eV in r²SCAN, the Raman strengths are rough, and in our test a gap of 1.2 eV gave ZnO the wrong strongest line. They grow fast as a gap narrows, so any error in the gap shows in them, and a laser of 2.33 eV that is near the real gap, or above it, gives other strengths, by resonance.", "The lowest frequency is too near zero to tell whether the crystal would distort, since for such a vibration a real one under 20 cm⁻¹ can't be told from an imaginary one.", "Polar modes are given at their transverse frequencies, with only the Raman area that is scattered within about 15 cm⁻¹ of those. Their longitudinal and oblique waves scatter at other frequencies, up to 629 cm⁻¹, and are left out of the lines, the total and the shares."]}, "run_times": {"this_property": ["r²SCAN DFPT Γ-point phonons, permittivity and Born charges with their ground state (18 atoms, 48 k-points, further k-points of its own for the field's response): 78 s on 16 vCPUs (AMD EPYC).", "r²SCAN DFPT Raman tensors and χ⁽²⁾ with their ground state (18 atoms, 48 k-points, further k-points of its own for the field's response): 3.6 min on 16 vCPUs (AMD EPYC).", "Together these used 79 vCPU-minutes."]}}